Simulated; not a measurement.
{"material": "Pb(111) on NbO(110) (niobium monoxide structure)", "family": "metal films on metallic oxides", "design": {"metal": "Pb(111)", "substrate": "NbO(110)"}, "interface": "Pb(111) on NbO(110) (niobium monoxide structure)", "metal_structure": "fcc", "model": "A clean film on a clean face, at 0 K. It is strained to a common cell with at least six of its atoms to a layer, and never to a smaller one or a multiple of that, even where the two lattices match, so it usually meets the face at many different sites. The work of adhesion is the work to part them, or twice the metal's surface energy if that is less. The contact angle follows from it by the Young–Dupré equation.", "method": "r²SCAN+rVV10 with PAW at 450 eV, in the DFT code. The learned potential PET-MAD searched for the face's reconstruction and the film's placing, and DFT relaxed the lowest that it found, with the ceramic's lower half held and the film's outer layers rigid. There is no dipole correction. Each material's crystal and surface energy, and an insulator's band edges, were calculated once beforehand, and aren't among this design's timed runs.", "check_against_measurements": {"summary": "No measurement of wetting was found for these crystals, so the values are unchecked. On insulating oxides and halides, the same method's changes were 0.73 J/m² off, against 0.84 for predicting none.", "properties": {}}, "caution": "Some of these results are doubtful; see the notes after them.", "work_of_adhesion_J_per_m2": 0.93, "work_to_part_J_per_m2": 1.79, "work_to_part_before_sides_relax_J_per_m2": 2.05, "work_to_part_by_PET_MAD_J_per_m2": 1.43, "given_back_as_sides_relax_J_per_m2": {"film": 0.22, "ceramic": 0.04}, "contact_angle_degrees": 0, "metal_surface_energy_J_per_m2": 0.47, "ceramic_surface_energy_mean_of_both_faces_J_per_m2": 2.82, "first_layer_above_highest_ceramic_atom_angstrom": 2.12, "first_layer_to_nearest_ceramic_atom": {"Pb–Nb": {"least_angstrom": 2.83, "mean_angstrom": 3.09, "film_atoms": 12, "film_atoms_near_the_least": 8, "near_means_within_angstrom": 0.35}, "Pb–O": {"least_angstrom": 2.49, "mean_angstrom": 3.04, "film_atoms": 12, "film_atoms_near_the_least": 6, "near_means_within_angstrom": 0.35}}, "in_the_top_angstrom_of_a_cell_of_the_bare_face": "1 Nb and 1 O", "area_angstrom2": 125.2, "film_principal_strains": [0.0012, -0.0191], "angle_as_laid_between_film_shortest_in_plane_bond_and_face_shortest_repeat_degrees": 25.2, "k_mesh": [3, 2, 1], "crystals": ["NbO is indexed in Pm-3m, with a = 4.208 Å, as DFT relaxed it. It started from the Crystallography Open Database's entry 1010410, which PET-MAD relaxed first."], "structure_relaxed_by_PET_MAD": {"cell_angstrom": [[-5.952, -8.417, 0.0], [11.903, -4.208, 0.0], [0.0, 0.0, 29.417]], "elements": ["Nb", "Nb", "Nb", "Nb", "Nb", "Nb", "Nb", "Nb", "Nb", "Nb", "O", "O", "O", "O", "O", "O", "O", "O", "O", "O", "Nb", "Nb", "Nb", "Nb", "Nb", "O", "O", "O", "O", "O", "Nb", "Nb", "Nb", "Nb", "Nb", "Nb", "Nb", "Nb", "Nb", "Nb", "O", "O", "O", "O", "O", "O", "O", "O", "O", "O", "Nb", "Nb", "Nb", "Nb", "Nb", "O", "O", "O", "O", "O", "Nb", "Nb", "Nb", "Nb", "Nb", "Nb", "Nb", "Nb", "Nb", "Nb", "O", "O", "O", "O", "O", "O", "O", "O", "O", "O", "Nb", "Nb", "Nb", "Nb", "Nb", "O", "O", "O", "O", "O", "Pb", "Pb", "Pb", "Pb", "Pb", "Pb", "Pb", "Pb", "Pb", "Pb", "Pb", "Pb", "Pb", "Pb", "Pb", "Pb", "Pb", "Pb", "Pb", "Pb", "Pb", "Pb", "Pb", "Pb", "Pb", "Pb", "Pb", "Pb", "Pb", "Pb", "Pb", "Pb", "Pb", "Pb", "Pb", "Pb", "Pb", "Pb", "Pb", "Pb", "Pb", "Pb", "Pb", "Pb", "Pb", "Pb", "Pb", "Pb"], "positions_angstrom": [[1.476, -6.314, 5.609], [7.427, -10.522, 5.609], [1.476, -2.105, 5.609], [7.427, -6.314, 5.609], [1.476, -10.522, 5.609], [4.476, -6.312, 5.612], [-1.476, -6.312, 5.612], [4.476, -2.103, 5.612], [-1.476, -2.103, 5.612], [4.476, -10.52, 5.612], [4.45, -8.418, 5.503], [-1.502, -8.418, 5.503], [4.45, -4.209, 5.503], [-1.502, -4.209, 5.503], [10.402, -4.209, 5.503], [1.502, -8.418, 5.5], [-4.45, -8.418, 5.5], [1.502, -4.209, 5.5], [7.454, -8.418, 5.5], [7.454, -4.209, 5.5], [2.975, -8.418, 6.93], [-2.976, -8.418, 6.93], [2.975, -4.21, 6.93], [-2.976, -4.21, 6.93], [8.927, -4.21, 6.93], [5.953, -6.314, 7.029], [0.001, -6.314, 7.029], [5.953, -2.105, 7.029], [0.001, -2.105, 7.029], [5.953, -10.522, 7.029], [4.464, -6.313, 8.488], [-1.488, -6.313, 8.488], [4.464, -2.104, 8.488], [-1.488, -2.104, 8.488], [4.464, -10.521, 8.488], [1.488, -6.313, 8.488], [-4.464, -6.313, 8.488], [1.488, -2.104, 8.488], [7.44, -6.313, 8.488], [1.488, -10.521, 8.488], [1.488, -8.417, 8.488], [-4.464, -8.417, 8.488], [1.488, -4.208, 8.488], [7.44, -8.417, 8.488], [7.44, -4.208, 8.488], [4.464, -8.417, 8.488], [-1.488, -8.417, 8.488], [4.464, -4.208, 8.488], [-1.488, -4.208, 8.488], [10.416, -4.208, 8.488], [5.96, -8.362, 9.978], [-0.006, -8.475, 9.978], [5.954, -4.222, 9.998], [0.002, -4.147, 9.977], [-0.0, -0.072, 9.978], [2.988, -6.3, 9.969], [-2.977, -6.313, 9.956], [2.976, -2.097, 9.974], [8.927, -6.32, 9.973], [2.963, -10.536, 9.972], [1.581, -6.299, 11.576], [-4.448, -6.308, 11.534], [1.51, -2.084, 11.561], [7.475, -6.328, 11.564], [1.502, -10.532, 11.578], [4.456, -6.298, 11.57], [-1.5, -6.314, 11.528], [4.42, -2.082, 11.569], [10.394, -6.329, 11.558], [4.372, -10.533, 11.579], [4.5, -8.415, 11.448], [-1.474, -8.413, 11.491], [4.489, -4.193, 11.513], [-1.455, -4.211, 11.489], [10.439, -4.218, 11.456], [1.45, -8.416, 11.456], [-4.504, -8.413, 11.503], [1.461, -4.196, 11.466], [7.422, -8.417, 11.5], [7.408, -4.218, 11.528], [2.979, -8.427, 12.831], [-2.982, -8.16, 12.91], [2.948, -4.194, 12.892], [-2.963, -4.472, 12.907], [8.962, -4.23, 12.895], [5.968, -6.308, 12.807], [0.038, -6.312, 12.7], [-0.022, -10.525, 12.805], [-0.0, -2.113, 12.802], [5.914, -10.519, 12.704], [7.394, -10.36, 14.923], [5.597, -12.996, 14.919], [8.811, -14.328, 14.948], [12.276, -13.484, 14.884], [3.663, -10.325, 14.898], [3.09, -15.146, 14.953], [6.306, -16.476, 14.92], [10.372, -16.942, 15.517], [1.548, -12.531, 15.505], [10.479, -10.714, 14.929], [8.256, -19.138, 14.882], [-0.333, -16.003, 14.89], [5.487, -10.12, 17.751], [3.596, -12.928, 18.138], [7.001, -13.306, 17.954], [10.457, -13.663, 17.989], [13.918, -13.986, 18.019], [1.53, -15.735, 17.983], [4.956, -16.07, 17.959], [8.385, -16.434, 18.148], [11.953, -16.814, 18.33], [3.011, -18.909, 18.004], [6.472, -19.246, 17.739], [9.93, -19.616, 18.006], [3.881, -9.146, 21.056], [1.897, -11.951, 21.056], [5.369, -12.302, 21.056], [8.841, -12.653, 21.056], [12.312, -13.004, 21.056], [-0.087, -14.757, 21.056], [3.385, -15.108, 21.056], [6.857, -15.458, 21.056], [10.328, -15.809, 21.056], [1.401, -17.913, 21.056], [4.873, -18.264, 21.056], [8.345, -18.615, 21.056], [7.187, -11.484, 23.916], [5.203, -14.29, 23.916], [8.675, -14.64, 23.916], [12.147, -14.991, 23.916], [3.716, -11.133, 23.916], [3.22, -17.095, 23.916], [6.691, -17.446, 23.916], [10.163, -17.796, 23.916], [1.732, -13.939, 23.916], [10.659, -11.834, 23.916], [8.179, -20.602, 23.916], [-0.252, -16.744, 23.916]]}, "structure_relaxed_by_DFT": {"cell_angstrom": [[-5.952, -8.417, 0.0], [11.903, -4.208, 0.0], [0.0, 0.0, 29.417]], "elements": ["Nb", "Nb", "Nb", "Nb", "Nb", "Nb", "Nb", "Nb", "Nb", "Nb", "O", "O", "O", "O", "O", "O", "O", "O", "O", "O", "Nb", "Nb", "Nb", "Nb", "Nb", "O", "O", "O", "O", "O", "Nb", "Nb", "Nb", "Nb", "Nb", "Nb", "Nb", "Nb", "Nb", "Nb", "O", "O", "O", "O", "O", "O", "O", "O", "O", "O", "Nb", "Nb", "Nb", "Nb", "Nb", "O", "O", "O", "O", "O", "Nb", "Nb", "Nb", "Nb", "Nb", "Nb", "Nb", "Nb", "Nb", "Nb", "O", "O", "O", "O", "O", "O", "O", "O", "O", "O", "Nb", "Nb", "Nb", "Nb", "Nb", "O", "O", "O", "O", "O", "Pb", "Pb", "Pb", "Pb", "Pb", "Pb", "Pb", "Pb", "Pb", "Pb", "Pb", "Pb", "Pb", "Pb", "Pb", "Pb", "Pb", "Pb", "Pb", "Pb", "Pb", "Pb", "Pb", "Pb", "Pb", "Pb", "Pb", "Pb", "Pb", "Pb", "Pb", "Pb", "Pb", "Pb", "Pb", "Pb", "Pb", "Pb", "Pb", "Pb", "Pb", "Pb", "Pb", "Pb", "Pb", "Pb", "Pb", "Pb"], "positions_angstrom": [[1.476, -6.314, 5.609], [7.427, -10.522, 5.609], [1.476, -2.105, 5.609], [7.427, -6.314, 5.609], [1.476, -10.522, 5.609], [4.476, -6.312, 5.612], [-1.476, -6.312, 5.612], [4.476, -2.103, 5.612], [-1.476, -2.103, 5.612], [4.476, -10.52, 5.612], [4.45, -8.418, 5.503], [-1.502, -8.418, 5.503], [4.45, -4.209, 5.503], [-1.502, -4.209, 5.503], [10.402, -4.209, 5.503], [1.502, -8.418, 5.5], [-4.45, -8.418, 5.5], [1.502, -4.209, 5.5], [7.454, -8.418, 5.5], [7.454, -4.209, 5.5], [2.975, -8.418, 6.93], [-2.976, -8.418, 6.93], [2.975, -4.21, 6.93], [-2.976, -4.21, 6.93], [8.927, -4.21, 6.93], [5.953, -6.314, 7.029], [0.001, -6.314, 7.029], [5.953, -2.105, 7.029], [0.001, -2.105, 7.029], [5.953, -10.522, 7.029], [4.464, -6.313, 8.488], [-1.488, -6.313, 8.488], [4.464, -2.104, 8.488], [-1.488, -2.104, 8.488], [4.464, -10.521, 8.488], [1.488, -6.313, 8.488], [-4.464, -6.313, 8.488], [1.488, -2.104, 8.488], [7.44, -6.313, 8.488], [1.488, -10.521, 8.488], [1.488, -8.417, 8.488], [-4.464, -8.417, 8.488], [1.488, -4.208, 8.488], [7.44, -8.417, 8.488], [7.44, -4.208, 8.488], [4.464, -8.417, 8.488], [-1.488, -8.417, 8.488], [4.464, -4.208, 8.488], [-1.488, -4.208, 8.488], [10.416, -4.208, 8.488], [5.952, -8.404, 9.959], [0.001, -8.443, 9.958], [5.952, -4.207, 9.978], [0.007, -4.19, 9.956], [-0.008, -0.019, 9.956], [2.986, -6.309, 9.953], [-2.976, -6.315, 9.933], [2.974, -2.099, 9.973], [8.931, -6.321, 9.972], [2.968, -10.528, 9.951], [1.544, -6.301, 11.531], [-4.47, -6.317, 11.474], [1.521, -2.097, 11.573], [7.481, -6.329, 11.559], [1.491, -10.537, 11.526], [4.458, -6.302, 11.533], [-1.482, -6.314, 11.471], [4.416, -2.093, 11.571], [10.381, -6.327, 11.577], [4.411, -10.542, 11.531], [4.495, -8.418, 11.454], [-1.467, -8.416, 11.477], [4.472, -4.2, 11.488], [-1.454, -4.21, 11.471], [10.429, -4.227, 11.455], [1.458, -8.42, 11.452], [-4.502, -8.422, 11.472], [1.47, -4.197, 11.452], [7.425, -8.423, 11.475], [7.427, -4.221, 11.498], [2.976, -8.429, 12.816], [-2.987, -8.243, 12.845], [2.957, -4.207, 12.872], [-2.967, -4.4, 12.848], [8.944, -4.213, 12.877], [5.96, -6.314, 12.786], [0.024, -6.314, 12.701], [-0.007, -10.529, 12.787], [0.001, -2.106, 12.801], [5.93, -10.525, 12.702], [7.451, -10.346, 14.888], [5.669, -13.042, 14.966], [8.872, -14.337, 14.964], [12.425, -13.524, 14.894], [3.807, -10.356, 14.82], [3.098, -15.14, 14.955], [6.301, -16.489, 14.969], [10.448, -16.97, 15.416], [1.6, -12.484, 15.518], [10.538, -10.798, 14.887], [8.247, -19.124, 14.856], [-0.359, -16.006, 14.893], [5.498, -10.204, 17.618], [3.605, -13.074, 18.068], [6.966, -13.363, 17.964], [10.462, -13.704, 17.92], [13.938, -14.106, 17.95], [1.571, -15.858, 17.931], [5.017, -16.224, 17.954], [8.411, -16.508, 18.039], [11.894, -16.908, 18.238], [3.039, -18.985, 17.955], [6.532, -19.335, 17.657], [9.98, -19.702, 17.914], [3.831, -9.052, 20.888], [1.848, -11.858, 20.888], [5.319, -12.208, 20.888], [8.791, -12.559, 20.888], [12.263, -12.91, 20.888], [-0.136, -14.663, 20.888], [3.335, -15.014, 20.888], [6.807, -15.365, 20.888], [10.279, -15.715, 20.888], [1.352, -17.82, 20.888], [4.823, -18.17, 20.888], [8.295, -18.521, 20.888], [7.138, -11.39, 23.748], [5.154, -14.196, 23.748], [8.626, -14.546, 23.748], [12.098, -14.897, 23.748], [3.666, -11.039, 23.748], [3.17, -17.001, 23.748], [6.642, -17.352, 23.748], [10.114, -17.703, 23.748], [1.682, -13.845, 23.748], [10.61, -11.741, 23.748], [8.13, -20.508, 23.748], [-0.302, -16.651, 23.748]]}, "work_of_adhesion_is_capped": "The calculated work to part is larger than the metal's own work of cohesion, so the work of adhesion is the latter. The work to part is the interface's, and a margin of under about 0.1 J/m² doesn't settle which would break first.", "notes_on_the_results": {"known_limit": "There is no Hubbard U, and no spin unless the metal is a magnet, so the oxide's metal ions at the cut face may be poorly described. "}, "run_times": ["search of a film's placings with PET-MAD (138 atoms): 97 s on 16 vCPUs (AMD EPYC).", "r²SCAN+rVV10 relaxation of a slab, 6 runs (48 to 138 atoms): 31 to 834 s each on 16 vCPUs (AMD EPYC, Intel Xeon)."]}